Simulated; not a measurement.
{"fragment": "CH4", "formula": "CH4", "face": "C49-TiSi₂(021)", "about": "Part of a network of reactions for the thermal atomic layer deposition of TiSi2 on itself. The slab was cut from the crystal at rev-vdW-DF2's lattice (a = 3.537, b = 13.585, c = 3.572 Å), and is 8.6 Å thick, with its lowest 56% of atoms held and Si outermost. In rev-vdW-DF2 it had the lowest surface energy, by only 0.1%, of 34 endings of 9 low-index faces that aren't polar, each in its smallest cell, at chemical potentials midway between those of the film's equilibria with its two neighbouring solids. In rev-vdW-DF2's tests of this slab with Cl, CO and an adatom, a finer k-mesh than the energies' moved an energy of adsorption by up to 0.010 eV (0.7%), a wider cell (where the site was the same) by 0.01 eV (0.8%), and more held layers by 0.04 eV (3.3%), where the percentages are of those energies' mean size. By rev-vdW-DF2's static energies this ending would take up more Si even at the film's Si-poor limit, so a lone fragment here binds to a face that would probably be partly covered. The solid TiSi2 of a cycle's reactions is the usual form, against which this one's static energy is -0.015 eV an atom in rev-vdW-DF2. The film is taken to be this form of the crystal, though it may grow in another, or be amorphous.", "method": "Plane-wave PAW DFT. rev-vdW-DF2 made the structures and vibrations, from starts that learned potentials proposed, and r²SCAN+rVV10, optB88-vdW and RPBE are single points on those structures. optB88-vdW is close kin to rev-vdW-DF2, so their agreement shows little, and RPBE has no dispersion, so it binds large fragments too weakly. A star marks what is adsorbed. Each fragment is alone in its cell on a clean face, where a film that grows is crowded and rough. Energies are electronic, with no zero-point energy unless they say so. The slab is Ti30Si60, with its lowest 50 atoms held, in a cell of 1.36 nm² by 25 Å, with a dipole correction. Its k-mesh is 2×2 shifted for structures and 3×3 for energies, which are extrapolated from a Gaussian smearing of 0.2 eV. Each energy had a search for lower electronic states. rev-vdW-DF2's also tested for a magnet, and the other methods have spin only where it found one. Free molecules and solids were relaxed in rev-vdW-DF2 too, in cells and meshes of their own, and each method has one cutoff for them and the slab. Atoms count as bonded within 1.22 times the sum of their covalent radii plus 0.1 Å, and hollows of different stacking aren't told apart. Wavenumbers are with the slab held still, so by the reduced mass the stretch of a bond to one of its atoms is too low, by up to about half where that atom is much the lighter.", "search": "The learned potential PET-MAD relaxed 32 starts, which were made by docking it at random sites. It then tried 16 changes to the lowest. Another learned potential relaxed 96 more starts. DFT relaxed 5 of the proposed structures.", "known_errors": ["Against 9 binding energies of H, O and small molecules on Ru, Rh and Ir, derived from measurements, the mean absolute error was 0.33 eV (29% of the mean size) in rev-vdW-DF2, 0.49 (43%) in r²SCAN+rVV10, 0.33 (29%) in optB88-vdW and 0.29 (25%) in RPBE. In rev-vdW-DF2, all of them were too strong. RPBE's error is mostly that of NH₃ and two alkanes, which it binds too weakly or not at all. In rev-vdW-DF2, 7 differences between them of over 0.2 eV (0.61 on average) were 25% off, and 100% had the right sign. So rev-vdW-DF2 missed our pass mark (0.2 eV and 25%, with differences under 50% off and 85% right in sign). Trends between faces are barely tested. No measured case had a halogen, a precursor or a large ligand, or was on Mo or a compound.", "A random 75 early fragments were searched again, about three times as hard and from another seed. In rev-vdW-DF2 that found a state over 0.1 eV lower (3% of a mean formation energy) in 6 of them, by at most 0.8 eV. The larger ones among them had had about 50 to 65 starts on PET-MAD, where later ones have 112."], "adsorption_energy_eV": {"reaction": "CH4(g) → CH4*", "rev-vdW-DF2": -0.13, "r²SCAN+rVV10": -0.12, "optB88-vdW": -0.16, "RPBE": 0.05, "range": "0.21 eV, 183% of their mean size (0.04 eV without RPBE)", "signs": "differ, but only by RPBE's"}, "desorption": {"about": "Whole, by detailed balance with an ideal gas, assuming that every collision sticks with no barrier, on 15 sites a nm². It may react sooner. The adsorbate's atoms vibrate harmonically on a rigid slab, with imaginary modes and those under 50 cm⁻¹ raised to that, which understates the entropy of what is loosely bound.", "°C": [200, 300, 400], "rev-vdW-DF2_zero_point_change_on_adsorbing_eV": 0.02, "free_energy_of_adsorption_at_10_Pa_eV": {"rev-vdW-DF2": [0.68, 0.83, 0.98], "r²SCAN+rVV10": [0.68, 0.83, 0.98], "optB88-vdW": [0.64, 0.8, 0.94]}, "log10_rate_constant_per_s": {"rev-vdW-DF2": [11.5, 11.6, 11.6], "r²SCAN+rVV10": [11.6, 11.6, 11.6], "optB88-vdW": [11.2, 11.3, 11.3], "range": [0.4, 0.3, 0.3]}, "unbound_at_this_structure_or_too_weakly_bound_for_a_rate_in": ["RPBE"]}, "in_rev-vdW-DF2": {"bonded": "no bond to the slab", "bonds_to_the_slab_Å": "none, and the nearest contact is 3.44 Å", "own_bonds_Å": {"C1–H2": 1.1, "C1–H3": 1.1, "C1–H4": 1.1, "C1–H5": 1.1}, "bader_charge_e": -0.02, "bader_charges_e": {"C1": -0.01, "H2": -0.01, "H3": -0.01, "H4": -0.01, "H5": 0.0}, "work_function_eV": {"clean": 4.95, "with_it": 4.92}, "largest_move_of_a_slab_atom_Å": 0.01, "wavenumbers_cm-1": "31 47 57 72 90 96 1284 1287 1293 1504 1505 2943 3044 3046 3056", "poses_and_their_eV_above_it_on_the_structures_mesh": [["no bond to the slab", 0.0], ["no bond to the slab", 0.02]], "structure_Å": "C1 0.00 0.00 3.24; H2 -0.67 -0.84 3.04; H3 -0.43 0.92 2.82; H4 0.98 -0.19 2.78; H5 0.12 0.12 4.32"}, "run_times": ["a search for a fragment's poses with the learned potential PET-MAD (95 atoms): 272 s on 16 vCPUs (Intel Xeon).", "relaxations with a learned potential, and not DFT (95 atoms): 17 s on one shared H100.", "rev-vdW-DF2 relaxation of a slab, 6 runs (90 to 95 atoms): 52 to 730 s each on 16 vCPUs (AMD EPYC, Intel Xeon).", "rev-vdW-DF2 single point on a slab, with a search for lower electronic states, 3 runs (90 to 95 atoms): 31 to 728 s each on 16 vCPUs (AMD EPYC, Intel Xeon).", "r²SCAN+rVV10 single point on a slab, with a search for lower electronic states, 2 runs (90 to 95 atoms): 119 to 153 s each on 16 vCPUs (AMD EPYC).", "optB88-vdW single point on a slab, with a search for lower electronic states, 2 runs (90 to 95 atoms): 33 to 102 s each on 16 vCPUs (AMD EPYC, Intel Xeon).", "RPBE single point on a slab, with a search for lower electronic states, 2 runs (90 to 95 atoms): 44 to 73 s each on 16 vCPUs (AMD EPYC).", "rev-vdW-DF2 force constants of an adsorbate by finite differences in the DFT code (95 atoms): 1,022 s on 16 vCPUs (Intel Xeon)."]}